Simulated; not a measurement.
{"formula": "Hg2Mo5O16", "space_group": "P2/c", "property": "relaxed structure and formation energy", "method": {"name": "r²SCAN", "program": "dft", "known_error": "On oxides and halides in our tests, it missed measured formation enthalpies by 0.07 eV per atom and volumes by 1% on average. Its competing phases and elements may have used any of our builds. Put on one zero, their energies agreed within 0.13 meV per atom in nine of ten, but about one magnetic run in fifty ended in another state."}, "notes": ["The values with spin–orbit coupling rest on a further run, with no atom moved. All the others leave it out.", "The hull is built from a list of measured and predicted phases of these elements, in the same method. Most of those were relaxed by a learned potential and then loosely by DFT, which in a few left the potential's cell as it was.", "In our tests the cohesive energies of 22 transition metals missed by 0.4 eV per atom on average, and a compound carries its elements' errors in proportion.", "A label such as Mo1 counts that element's sites, in the structure's order.", "The formation energy is relative to solid Hg, bcc Mo and O₂ molecules.", "Our list of phases has no other structure of this formula, so none was compared.", "The gap in r²SCAN is typically 20 to 30% too narrow, by our tests."], "values": {"formation_energy_eV_per_atom": -1.844, "energy_above_hull_meV_per_atom": 19, "cohesive_energy_eV_per_atom": 5.08, "band_gap_eV": 2.54, "gap_is_direct": false, "least_direct_gap_eV": 2.66, "density_g_per_cm3": 5.53, "volume_Å3_per_atom": 14.83, "magnetic_order": "none", "formation_energy_with_spin_orbit_eV_per_atom": -1.84, "band_gap_with_spin_orbit_eV": 2.53, "least_direct_gap_with_spin_orbit_eV": 2.65, "dimensions_of_bonding": 3, "is_polar": false, "nearest_neighbours_Å": {"Mo–O": 1.69, "Hg–O": 2.29}, "neighbours": {"Hg": "4 O (3 at 2.29 to 2.57 and 1 at 2.88 Å) and 1 Hg at 2.55 Å [HgO₄, all to one side, with angles of 64 to 132°; 1 more O at 3.14 Å]", "Mo1": "6 O (2 at 1.72, 2 at 1.97 and 2 at 2.20 Å, the nearest two 104° apart) [MoO₆ octahedron, uneven bonds, angles 71 to 105°]", "Mo2": "5 O (4 at 1.69 to 1.95 and 1 at 2.30 Å) [1 more O at 2.51 Å]", "Mo3": "6 O (2 at 1.71, 2 at 1.94 to 1.95 and 2 at 2.21 to 2.36 Å, the nearest two 102° apart) [MoO₆ octahedron, uneven bonds, angles 71 to 105°]", "O1": "3 Mo (1 at 1.86, 1 at 2.20 and 1 at 2.21 Å)", "O2": "1 Mo at 1.72 Å", "O3": "3 Mo (1 at 1.94, 1 at 1.95 and 1 at 2.30 Å, the nearest two 144° apart)", "O4": "2 Mo at 1.72 and 2.36 Å (170° apart)", "O5": "2 Mo at 1.95 and 1.97 Å (118° apart) and 1 Hg at 2.29 Å", "O6 and O8": "1 Mo at 1.71 Å and 1 Hg at 2.49 to 2.57 Å (Mo–O–Hg 151 to 165°)", "O7": "1 Mo at 1.69 Å and 1 Hg at 2.88 Å (Mo–O–Hg 124°)"}, "shortest_distances_of_other_pairs_Å": {"Mo–Mo": 3.34, "Hg–Mo": 3.64}, "lowest_mixture_of_other_formulas": [{"formula": "MoO3", "space_group": "P2_1/c", "share_of_atoms": 0.522, "formation_energy_eV_per_atom": -2.069, "structure_is_from": "the Materials Project"}, {"formula": "Hg2Mo2O7", "space_group": "P-1", "share_of_atoms": 0.478, "formation_energy_eV_per_atom": -1.637, "structure_is_from": "the Materials Project"}], "energy_above_that_mixture_meV_per_atom": 19}, "structure": {"cell": {"a": 9.245, "b": 5.502, "c": 14.266, "beta": 109.88}, "sites": [["Hg", "4g", 0.4089, 0.2246, 0.2998], ["Mo", "2e", 0, 0.1325, 0.25], ["Mo", "4g", 0.1325, 0.3228, 0.5888], ["Mo", "4g", 0.2329, 0.2239, 0.9298], ["O", "4g", 0.0139, 0.176, 0.6557], ["O", "4g", 0.062, 0.3252, 0.1767], ["O", "4g", 0.1217, 0.3992, 1.0017], ["O", "4g", 0.1557, 0.0945, 0.513], ["O", "4g", 0.2105, 0.0403, 0.3344], ["O", "4g", 0.2756, 0.4588, 0.8655], ["O", "4g", 0.3096, 0.3516, 0.6762], ["O", "4g", 0.4052, 0.1698, 0.0209]], "relaxed_in": "r²SCAN", "before_relaxation": {"source": "a calculated one from the Materials Project", "space_group": "P2/c", "cell": {"a": 9.404, "b": 5.64, "c": 14.573, "beta": 109.4}, "sites": [["Hg", "4g", 0.4113, 0.2281, 0.302], ["Mo", "2e", 0, 0.1248, 0.25], ["Mo", "4g", 0.129, 0.3236, 0.5866], ["Mo", "4g", 0.2319, 0.223, 0.9287], ["O", "4g", 0.0114, 0.1775, 0.6551], ["O", "4g", 0.0616, 0.3175, 0.177], ["O", "4g", 0.1199, 0.402, 0.9995], ["O", "4g", 0.1548, 0.0939, 0.5132], ["O", "4g", 0.2117, 0.0382, 0.334], ["O", "4g", 0.2786, 0.4561, 0.8661], ["O", "4g", 0.3052, 0.3566, 0.6729], ["O", "4g", 0.4021, 0.1692, 0.0205]]}}, "notes_on_the_results": {"notes": ["DFT reaches this structure both by itself and after a learned potential has taken the relaxation's first steps. No distortion of lower symmetry was looked for, except any that an order of spins or orbitals brings, so the crystal may be unstable against one.", "Through its 4 O, Hg shares corners with 5 Mo. Through its 6 O, Mo1 shares edges with 2 Mo, and corners with 2 Hg and 2 Mo (Mo–O–Mo 145°). Through its 5 O, Mo2 shares edges with 2 Mo, and corners with 1 Hg and 3 Mo (Mo–O–Mo 144 to 170°). Through its 6 O, Mo3 shares edges with 2 Mo, and corners with 3 Hg and 2 Mo (Mo–O–Mo 144 to 170°).", "The MoO₃ in the mixture lies 28 meV per atom below a measured form, which is in space group Pnma (COD 9014987).", "The relaxed crystal is itself among the listed phases, one from the Materials Project, and the Materials Project or the COD lists a sample in its space group.", "No moments survive from a start with parallel spins.", "The band gap is indirect, from the zone-boundary point k = (0.5, 0.5, 0) to Γ. The least direct gap lies at a point near k = (0, 0.18, 0). Here k is in the reciprocal axes of the conventional cell."]}, "run_times": {"relaxation_and_ground_state": ["The learned potential PET-MAD, first guess at the structure, which DFT may not use (46 atoms): 23 s on 4 vCPUs (AMD EPYC).", "r²SCAN single point, 3 runs (46 atoms): from 18 s (12 k-points, spin-polarised) to 28 s (60 k-points) on 16 vCPUs (AMD EPYC), summing to 70 s.", "r²SCAN single point (46 atoms, 12 k-points): 20 s on 4 vCPUs (AMD EPYC).", "r²SCAN relaxation, 2 runs (46 atoms, 8 steps): 21 s (12 k-points) and 25 s (18 k-points) on 16 vCPUs (AMD EPYC).", "r²SCAN single point with band energies, 3 runs (46 atoms, 12 k-points): from 15 s (bands at 8 k-points) to 28 s (bands at 55 k-points) on 16 vCPUs (AMD EPYC), summing to 61 s.", "r²SCAN+SOC single point with band energies (46 atoms, 12 k-points, bands at 16 k-points): 45 s on 16 vCPUs (AMD EPYC).", "Together these used 62 vCPU-minutes."]}}